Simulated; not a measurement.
{"formula": "Rb2TeI6", "space_group": "Fm-3m", "property": "relaxed structure and ground state", "method": {"name": "RPBE", "program": "dft", "in_general": "The crystal is relaxed with density functional theory in a plane-wave PAW code, using RPBE, a GGA functional, with spin. DFT starts from a learned potential's guess (PET-MAD or PET-OMat) where that lies near the starting structure, and from the starting structure too where the guess goes far. A few collinear magnetic orders are tried wherever a moment survives, and the relaxation keeps the starting symmetry unless such an order lowers it. All this is at 0 K, for perfectly ordered crystals, without zero-point energy, spin–orbit coupling, a Hubbard U or long-range dispersion forces.", "caveats": ["Spin–orbit coupling, which is left out, may narrow this gap. In our tests on 207 iodides, pooled over methods from PBE and r²SCAN to hybrids and G₀W₀, it took 0.2 eV off the gap in the median, and up to 0.5."]}, "structure": {"cell": {"a": 12.51}, "sites": [["Rb", "8c", 0.25, 0.25, 0.25], ["Te", "4a", 0, 0, 0], ["I", "24e", 0.2397, 0, 0]], "relaxed_in": "RPBE", "starting_structure": "a calculated one from the Materials Cloud three-dimensional crystals database, as copied in the data set Massive Atomic Diversity", "before_relaxation": {"space_group": "Fm-3m", "cell": {"a": 11.494}, "sites": [["Rb", "8c", 0.25, 0.25, 0.25], ["Te", "4a", 0, 0, 0], ["I", "24e", 0.2546, 0, 0]]}}, "values": {"volume_Å3_per_atom": 54.38, "density_g_per_cm3": 3.6, "formation_energy_eV_per_atom": -0.77, "band_gap_eV": 1.66, "least_direct_gap_eV": 1.87, "magnetic_order": "none"}, "notes_on_the_results": {"notes": ["Relaxed Rb₂TeI₆: space group Fm-3m, 9 atoms in the primitive cell, 54.38 Å³ per atom, 3.60 g/cm³", "Neighbours: Rb has 12 I at 4.42 Å [RbI₁₂ cuboctahedron]. Te has 6 I at 3.00 Å [TeI₆ octahedron]. I has 1 Te at 3.00 Å and 4 Rb at 4.42 Å.", "Formation energy: −0.770 eV per atom, from bcc Rb (space group Im-3m), trigonal Te (space group P3_121) and solid I₂ (space group Cmce).", "Magnetism: no moments survive from a start with parallel spins.", "Band gap (RPBE): 1.66 eV, indirect, from Γ to L. The least direct gap is 1.87 eV, at L. Spin–orbit coupling, which is left out, may narrow this gap. In our tests on 207 iodides, pooled over methods from PBE and r²SCAN to hybrids and G₀W₀, it took 0.2 eV off the gap in the median, and up to 0.5."]}, "run_times": {"this_calculation": ["RPBE single point (9 atoms, 3×3×3 k-mesh, spin-polarised): 8 s on 4 vCPUs (AMD EPYC).", "RPBE relaxation, 3 runs (9 atoms): from 7 s (3×3×3 k-mesh, 2 steps) to 15 s (5×5×5 k-mesh, 2 steps) on 4 vCPUs, summing to 32 s.", "RPBE single point with band energies, 2 runs (9 atoms, 3×3×3 k-mesh): 8 s (bands at 13 k-points) and 15 s (bands at 22 k-points) on 4 vCPUs.", "Together these used 4.2 vCPU-minutes."]}}